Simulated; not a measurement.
{"formula": "Sr5Rh14B10", "space_group": "Fmmm", "property": "phonon-limited electrical resistivity", "method": {"name": "Harmonic phonons and their coupling to the electrons by linear response in PBEsol, without spin–orbit coupling, and then the Boltzmann equation, whose result our own script scales to the converged plasma energy", "program": "dft", "known_error": "In our tests on 16 compounds, which were without spin–orbit coupling, it gave 0.45 to 1.6 times the measured resistivities, and typically 0.75 times."}, "notes": ["The mesh of phonons stands for a supercell 17 Å wide. The electrons' smearing of 0.4 eV, with which the phonons were calculated, can hide a weak charge-density wave. For the sums over the Fermi surface, the phonons and their coupling were interpolated onto a much denser mesh.", "The resistivity that is given without an axis is the inverse of the conductivity's mean over directions, the mean free path is a mean too, and the plasma energy a root mean square.", "In our tests on 19 superconductors, which were without spin–orbit coupling, λ in PBEsol missed the value inferred from experiment by a factor of 1.4 on average.", "It's in PBEsol since the DFT code's linear response in r²SCAN, as we've set it up, could have outlasted the time that we give a run."], "structure": {"cell": {"a": 5.607, "b": 9.872, "c": 28.833}, "sites": [["Sr", "4a", 0, 0, 0], ["Sr", "8i", 0, 0, 0.1044], ["Sr", "8i", 0, 0, 0.2111], ["Rh", "8f", 0.25, 0.25, 0.25], ["Rh", "8i", 0, 0, 0.3474], ["Rh", "8i", 0, 0, 0.4495], ["Rh", "16j", 0.25, 0.25, 0.0507], ["Rh", "16j", 0.25, 0.25, 0.1515], ["B", "8h", 0, 0.3339, 0], ["B", "16m", 0, 0.1653, 0.3989], ["B", "16m", 0, 0.1659, 0.2983]], "relaxed_in": "r²SCAN", "starting_structure": "a measured one from the Crystallography Open Database"}, "values": {"resistivity_300K_microohm_cm": 23, "resistivity_by_axis_300K_microohm_cm": {"a": 17, "b": 22, "c": 34}, "resistivity_rise_300K_percent_per_K": 0.42, "resistivity_77K_microohm_cm": 2.6, "resistivity_of_8nm_wire_along_best_of_three_axes_300K_microohm_cm": 43, "current_weighted_mean_free_path_300K_nm": 20, "drude_lifetime_300K_fs": 37, "electronic_thermal_conductivity_by_wiedemann_franz_300K_W_per_m_K": 32, "plasma_energy_eV": 2.4, "plasma_energy_by_axis_eV": {"a": 2.8, "b": 2.3, "c": 2.1}, "root_mean_square_fermi_speed_1e6_m_per_s": 0.4, "states_of_both_spins_at_fermi_level_per_eV_per_atom": 0.19, "electron_phonon_coupling_lambda": 0.16, "transport_electron_phonon_coupling": 0.14, "phonon_energy_below_which_half_of_the_transport_coupling_lies_meV": 22, "phonon_energy_below_which_half_of_the_resistivity_at_77K_lies_meV": 17}, "ground_state": {"method": "r²SCAN", "program": "dft", "energy_above_hull_meV_per_atom": 0, "magnetic_order": "none"}, "notes_on_the_results": {"notes": ["The values aren't for the structure given, but for the one to which it relaxes again in PBEsol, where its volume is 1.9% smaller.", "In μΩ cm, the resistivity is 1207 times the transport coupling, λ_tr, over the square of the plasma energy in eV, times 0.85 for how fully 300 K excites the phonons, and times 0.91 for the rest: the current favours the states that scatter least, and the bands change within kT of the Fermi level. The rise with temperature and the value at 77 K are by Ziman's formula, which at 77 K lay 10 to 80% above the full Boltzmann equation in our tests.", "The wire is a square one along a, the best of three directions at right angles, whose walls scatter every electron diffusely. Wires in other directions may differ: in our two tests on cubic metals, they gave up to 7% more in NiAl, and about twice as much in ReO₃.", "The mean free path isn't scaled to the converged plasma energy, and its convergence with the mesh for the Fermi surface wasn't checked. With an eighth of the points on the mesh for the Fermi surface, the resistivity comes out 4% higher, and changes by up to 5% along single directions, and the wire's differs by 2%. That is usually mostly the coarser mesh's own error, and no error bar. The full mesh's density of states is within 3% of the converged one. The phonons' own mesh wasn't refined. The phonons were calculated directly at none of the wavevectors that would double the primitive cell, so an instability there could be missed."]}, "run_times": {"this_property": ["PBEsol single point (29 atoms, 36 k-points): 18 s on 4 vCPUs (AMD EPYC).", "PBEsol single point (29 atoms, 225 k-points): 15 s on 16 vCPUs (AMD EPYC).", "PBEsol relaxation (29 atoms, 120 k-points, 5 steps): 21 s on 16 vCPUs (AMD EPYC).", "PBEsol DFPT electron–phonon coupling with its ground state, Boltzmann resistivity and Eliashberg equations (29 atoms, 72 k-points, 9-point q-mesh, 1,944-point fine k- and q-mesh): 86 min on 60 vCPUs (Intel Xeon).", "Together these used 86 vCPU-hours."]}}